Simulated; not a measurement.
{"formula": "W2CoP3", "space_group": "C2/m", "property": "electric field gradients and quadrupole couplings", "method": {"name": "r²SCAN", "program": "dft", "known_error": "In our tests on 74 crystals, none a known magnet or with a U, 83 quadrupole couplings lay typically 10% from the measured ones, but small ones can be far off, and in four salts with nearly degenerate d orbitals Fe's Mössbauer splittings were mostly 1.6 to 3 times too large."}, "notes": ["The gradients are for atoms at rest. Vzz is the tensor's principal value of largest size. A coupling is the size of eQVzz/h, for the isotope's tabulated quadrupole moment Q (Stone, IAEA, INDC(NDS)-0833, 2021). A site's number counts its element's sites in the structure's order.", "Spin–orbit coupling is left out, which can move the gradients at and beside W. In our tests it moved some heavy elements' by next to nothing, and Bi's in Bi₂Se₃ by over half.", "We haven't compared a gradient at W1 and W2 with measurement, so the known error doesn't cover it.", "The gradients are those of the magnetic state, whose order, uneven filling of the orbitals or slight distortion can give a site a gradient or an asymmetry that the structure's symmetry forbids. Where it makes a site's atoms differ, the largest is given. An NQR line leaves out the hyperfine field of that order, which would split it.", "The remaining notes are on the crystal's structure and ground state.", "r²SCAN puts the magnetic metals Cr, Fe and Co too low in energy beside many of their compounds, so one that has been made can seem unstable, most of all where that element is among its competing phases.", "r²SCAN can give a metal moments that are too large, or that the real one lacks, and can choose the wrong order."], "caution": "Some of these results are doubtful; see the notes after them.", "values": {"sites": {"W1": {"Vzz_1e21_V_per_m2": 15.4, "asymmetry": 0.41}, "W2": {"Vzz_1e21_V_per_m2": 17.1, "asymmetry": 0.95}, "Co1": {"Vzz_1e21_V_per_m2": 6.6, "asymmetry": 0.24, "Vzz_axis": "at 81° to its shortest bond (to P)", "isotope": "59Co", "quadrupole_coupling_size_MHz": 67.0, "highest_NQR_line_MHz": 14.3}, "Co2": {"Vzz_1e21_V_per_m2": -2.54, "asymmetry": 0.46, "Vzz_axis": "towards a neighbouring P", "isotope": "59Co", "quadrupole_coupling_size_MHz": 25.8, "highest_NQR_line_MHz": 5.41}, "P1": {"Vzz_1e21_V_per_m2": -3.19, "asymmetry": 0.98}, "P2": {"Vzz_1e21_V_per_m2": -3.24, "asymmetry": 0.15}, "P3": {"Vzz_1e21_V_per_m2": 0.97, "asymmetry": 0.63}}}, "structure": {"cell": {"a": 12.488, "b": 3.276, "c": 8.385, "beta": 103.66}, "sites": [["W", "4i", 0.1769, 0, 0.8794], ["W", "4i", 0.3181, 0, 0.6289], ["Co", "2a", 0, 0, 0], ["Co", "2d", 0, 0.5, 0.5], ["P", "4i", 0.0201, 0, 0.3125], ["P", "4i", 0.3255, 0, 0.3446], ["P", "4i", 0.3765, 0, 0.9327]], "relaxed_in": "r²SCAN", "starting_structure": "a calculated one from the Alexandria database"}, "ground_state": {"method": "r²SCAN", "program": "dft", "energy_above_hull_meV_per_atom": 79, "magnetic_order": "antiferromagnetic"}, "notes_on_the_results": {"notes": ["By Löwdin's projections, Co1's d orbitals hold 7.93 electrons, and dxy + dx²−y² − (dxz + dyz)/2 − dz² is +0.02, with z along the axis of Vzz; Co2's d orbitals hold 7.99 electrons, and dxy + dx²−y² − (dxz + dyz)/2 − dz² is −0.03, with z along the axis of Vzz. These counts move charge from anions to cations, so they compare only between sites with like neighbours, and to about 0.03 electron. A positive imbalance makes Vzz more positive, but uneven p orbitals, which aren't counted, often outweigh it.", "At W1, W2, P1, P2 and P3, a coarser mesh of k-points may change the gradient by up to a quarter, or by 0.04 × 10²¹ V/m² where it is small.", "Where the asymmetry is near 1, Vzz's sign and axis say little."]}, "run_times": {"this_property": ["r²SCAN single point with electric field gradients, 2 runs (24 atoms, spin-polarised): 89 s (288 k-points) and 4.1 min (600 k-points) on 16 vCPUs (AMD EPYC).", "r²SCAN single point (24 atoms, 288 k-points, spin-polarised): 2.4 min on 16 vCPUs (AMD EPYC).", "Together these used 2.1 vCPU-hours."]}}